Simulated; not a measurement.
{"formula": "Sc3RhSi3", "space_group": "C2/m", "property": "plasma frequency and Fermi velocity", "method": {"name": "r²SCAN", "program": "The DFT code and BoltzTraP2 26.3.1", "known_error": "In our tests on 28 metals, its plasma frequencies missed the measured ones by 13% in the median and were mostly too high, most of all in the magnets Fe and FeSn, at 1.7 and 2.6 times the measured."}, "notes": ["BoltzTraP2 interpolated the bands from 689 irreducible k-points. The sums over the Fermi surface are at 300 K, without spin–orbit coupling. The plasma frequency is Drude's, unscreened. All electrons are taken to have one mean free path λ, which isn't calculated. Correlations that make electrons heavier are left out."], "caution": "The crystal's structure or ground state is in some doubt; see the notes after the results.", "structure": {"cell": {"a": 10.019, "b": 4.023, "c": 12.851, "beta": 110.37}, "sites": [["Sc", "4i", 0.0213, 0, 0.3754], ["Sc", "4i", 0.1013, 0, 0.9211], ["Sc", "4i", 0.2393, 0, 0.2257], ["Rh", "4i", 0.2559, 0, 0.5884], ["Si", "4i", 0.3728, 0, 0.4527], ["Si", "4i", 0.383, 0, 0.9253], ["Si", "4i", 0.4618, 0, 0.7649]], "relaxed_in": "r²SCAN", "starting_structure": "a calculated one from the Alexandria database"}, "values": {"plasma_frequency_eV": 2.42, "rms_fermi_velocity_1e5_m_per_s": 2.82, "resistivity_times_mean_free_path_1e-16_ohm_m2": 25.2, "lowest_plasma_frequency_eV": 2.26, "highest_plasma_frequency_eV": 2.59, "resistivity_times_mean_free_path_along_best_axis_1e-16_ohm_m2": 22.1, "resistivity_times_mean_free_path_along_worst_axis_1e-16_ohm_m2": 29.2}, "ground_state": {"method": "r²SCAN", "program": "dft", "energy_above_hull_meV_per_atom": 18, "magnetic_order": "none"}, "notes_on_the_results": {"notes": ["The plasma frequency is 2.59 eV along [10−1], 2.41 at 15° from [101] and 2.26 along b, with a root mean square of 2.42. On their own k-mesh, these sums have 0.49 states per eV and atom at the Fermi level.", "The resistivity times λ is 22.1 × 10⁻¹⁶ Ω m² at 14° from c, 25.3 at 14° from the normal to the bc plane and 29.2 along b, with a harmonic mean of 25.2.", "The remaining notes are on the crystal's structure and ground state.", "The crystal lies 18 meV per atom above another structure of this formula, one from the Materials Project in space group Pnma."]}, "run_times": {"this_property": ["r²SCAN single point with band energies, 5 runs (14 atoms, 225 k-points): from 12 s (bands at 111 k-points) to 28 s (bands at 689 k-points) on 16 vCPUs (AMD EPYC), summing to 1.7 min.", "BoltzTraP2, band interpolation and Boltzmann transport, 3 runs (14 atoms, 8 bands): from 3 s (111 irreducible k-points) to 4 s (689 irreducible k-points) on 4 vCPUs (AMD EPYC), summing to 10 s.", "Together these used 28 vCPU-minutes."]}}